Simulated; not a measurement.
{"formula": "Al2Si4O11", "space_group": "P-1", "property": "refractive index and optical absorption", "method": {"name": "r²SCAN+rVV10 by independent particles, moved to HSE06's gap, without excitons, local fields, phonons or spin–orbit coupling", "program": "dft", "known_error": "In our tests on 54 crystals with direct gaps over 1.2 eV, it missed the refractive index measured below the gap by 3% on average, while Abbe numbers were about a quarter too high, and absorption near the edge was often only half the measured."}, "notes": ["Local fields would lower the index and the absorption most for light polarised perpendicular to its layers. In our tests on four layered semiconductors, that index less the one within the layers was 0.2 to 0.6 too high, so a large birefringence may be half the real one, and a small one many times too small or of the wrong sign.", "The onsets share the error of HSE06's gap. In our tests on 19 crystals other than halides to which it gave over 6 eV, HSE06 missed the measured gap, mostly an edge of absorption, by 0.65 eV on average, and was usually too narrow.", "The remaining notes are on the crystal's structure and ground state.", "The gap in r²SCAN+rVV10 is typically 20 to 30% too narrow, by our tests."], "structure": {"cell": {"a": 5.181, "b": 5.188, "c": 9.363, "alpha": 85.86, "beta": 79.26, "gamma": 61.36}, "sites": [["Al", "2i", 0.1879, 0.1873, -0.0002], ["Si", "2i", 0.2325, 0.5103, 0.7021], ["Si", "2i", 0.4128, 0.137, 0.2993], ["O", "1a", 0, 0, 0], ["O", "2i", 0.0612, 0.2811, 0.3687], ["O", "2i", 0.1163, 0.4895, 0.8749], ["O", "2i", 0.3998, 0.1813, 0.6319], ["O", "2i", 0.4612, 0.6431, 0.6755], ["O", "2i", 0.449, 0.0757, 0.1259]], "relaxed_in": "r²SCAN+rVV10", "starting_structure": "a measured one from the Crystallography Open Database"}, "values": {"refractive_index_at_long_wavelengths": 1.52, "electronic_permittivity": 2.32, "refractive_index_at_589_nm": 1.53, "refractive_index_at_589_nm_by_polarisation": {"at 26° from b": 1.53, "at 9° from c": 1.53, "at 56° from a": 1.54}, "birefringence_at_long_wavelengths": 0.011, "birefringence_at_589_nm": 0.011, "abbe_number": 85, "onset_of_direct_absorption_at_1_per_μm_eV": 6.66, "onset_above_band_gap_eV": 0.55, "onset_of_direct_absorption_at_10_per_μm_eV": 9.03, "direct_absorption_at_589_nm_per_μm": 0, "efficiency_of_an_ideal_solar_cell_0.5_μm_thick_by_direct_absorption_percent": 0.0}, "ground_state": {"method": "r²SCAN+rVV10", "program": "dft", "energy_above_hull_meV_per_atom": 55, "magnetic_order": "none"}, "notes_on_the_results": {"notes": ["Every transition is moved up by 1.28 eV, which makes the least direct gap 6.12 eV, as in HSE06. That is also its band gap.", "The transition across r²SCAN+rVV10's least direct gap, at Γ, is weak: its Kane energy 2|p|²/m is 0.40 eV, as a mean over polarisations. The first transition at that point whose mean Kane energy is 1 eV or more lies 2.07 eV higher.", "Direct absorption that is under 1 per μm, but can still matter in a thick piece, begins at the least direct gap of 6.12 eV.", "Some polarisation reaches 1 per μm at 6.18 eV, and at 7.96 eV all of them do, a spread of 1.78 eV.", "Up to 13 eV, the mean ε₂, smoothed, has a peak of 2.7 at 12.6 eV."]}, "run_times": {"this_property": ["HSE06 single point with band energies (17 atoms, 30 k-points, bands at 1 k-point): 42 s on 16 vCPUs (AMD EPYC).", "r²SCAN+rVV10 single point with independent-particle optics, 2 runs (17 atoms, 108 k-points): 8 s (1 k-point for the optics, 32 empty bands) and 55 s (49 empty bands) on 16 vCPUs (AMD EPYC).", "Together these used 28 vCPU-minutes."]}}